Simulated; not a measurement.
{"formula": "GaAlSb2", "space_group": "R3m", "property": "point defect", "of": {"defect": "Ga on Al's site"}, "method": {"name": "DD-RSH-CAM supercell at one k-point, with the atoms held where r²SCAN+rVV10 left them after a search in PBEsol, and corrected for its size", "program": "VASP 6.6.1, with our DFT code for the band gap and the permittivities, and pydefect 0.10.1 for the correction", "known_error": "This sort of defect wasn't checked systematically, but donors' levels deeper than 0.1 eV were 0.4 eV from measured ones on average, and anion vacancies' 0.2 eV."}, "notes": ["Charges from +2 to −2 were calculated, in a supercell of 48 atoms whose images lie 11.5 Å apart. There, at one mean-value k-point, away from Γ, VASP relaxed twelve defect structures with PBEsol, and then, with r²SCAN+rVV10, the best at each charge that the defect held. A relaxation stops, often at its first step in the second functional, once it is predicted to gain under 4 meV more in the first or 8 meV in the second, and that gain is counted. One that runs out of steps may have up to 50 meV left. The size correction (after Kumagai and Oba) uses a static permittivity of 13.6 to 13.8 by axis.", "An electron that might trap itself beside it wasn't sought. Only the nearest neighbours are listed, so longer bonds may be left out.", "The remaining notes are on the crystal's structure and ground state.", "Without spin–orbit coupling, a narrow gap in r²SCAN+rVV10 of a compound of Sb, Te, Hg or Tl can be too wide as well as too narrow.", "With spin–orbit coupling a gap in r²SCAN+rVV10 is usually too narrow, so it needn't be nearer the real one than the gap without."], "values": {"host_band_gap_eV": 1.16, "stable_charges": [0], "transition_levels": []}, "structure": {"cell": {"a": 4.338, "c": 21.234}, "sites": [["Ga", "3a", 0, 0, 0], ["Al", "3a", 0, 0, 0.4997], ["Sb", "3a", 0, 0, 0.1246], ["Sb", "3a", 0, 0, 0.6253]], "relaxed_in": "r²SCAN+rVV10", "starting_structure": "a calculated one from the Materials Project"}, "ground_state": {"method": "r²SCAN+rVV10", "program": "our DFT code", "energy_above_hull_meV_per_atom": 3, "magnetic_order": "none"}, "notes_on_the_results": {"notes": ["VASP then ran DD-RSH-CAM on one of the defect's structures and on the perfect cell, with the atoms held. Those are the states that were stable in r²SCAN or might become so, and the hybrid hasn't tested any other charge. The valence-band top is the perfect cell's highest level, moved by r²SCAN's step from its k-point to the true top, and the gap of 1.2 eV is DD-RSH-CAM's by our DFT code. These values leave out spin–orbit coupling, which narrows the ground state's gap by 0.21 eV. DD-RSH-CAM's share of exact exchange falls from 100% at short range to 8% at long range, which is the inverse of the crystal's electronic permittivity, and is half way between at 0.4 Å.", "The defect is neutral at every Fermi level, with no level found in the gap. No positive state was found to be stable in the gap. No negative state was found to be stable in the gap.", "Counting from the valence-band top, the study from r²SCAN+rVV10's energies, in HSE06's gap of 1.0 eV, has no level in the gap.", "At a charge of 0, it has 4 Sb at 2.65 Å, where Al had 4 Sb at 2.66 Å."]}, "run_times": {"this_property": ["Our DFT code, r²SCAN DFPT permittivity and Born charges with their ground state (4 atoms, 392 k-points, further k-points of its own for the field's response): 36 s on 16 vCPUs (AMD EPYC).", "Our DFT code, RPA@r²SCAN dielectric matrix at one q-point with its ground state (4 atoms, 4 k-points, 1,035 empty bands, 150 eV screening cutoff): 5 s on 16 vCPUs (AMD EPYC).", "Our DFT code, DD-RSH-CAM single point (4 atoms, 108 k-points): 10 s on 16 vCPUs (AMD EPYC).", "Our DFT code, DD-RSH-CAM's screened stand-in single point with band energies (4 atoms, 108 k-points, bands at 1 k-point): 23 s on 16 vCPUs (Intel Xeon).", "Our DFT code, r²SCAN single point, 2 runs (4 atoms): 5 s (108 k-points) and 8 s (392 k-points) on 4 vCPUs (AMD EPYC).", "Our DFT code, r²SCAN single point with band energies, 4 runs (4 atoms, 196 k-points): from 6 s (bands at 4 k-points) to 12 s (bands at 98 k-points) on 4 vCPUs, summing to 32 s.", "Our DFT code, HSE06 single point with band energies (4 atoms, 108 k-points, bands at 1 k-point): 20 s on 16 vCPUs (AMD EPYC).", "Our DFT code, r²SCAN DFPT Γ-point phonons, permittivity and Born charges with their ground state (4 atoms, 392 k-points, further k-points of its own for the field's response): 2.6 min on 4 vCPUs (Intel Xeon 6975P-C).", "pydefect, finite-size charge corrections, 11 runs: 2 s each on 4 vCPUs (Intel Xeon), summing to 22 s.", "Its runs, timed or not, include those on the perfect crystal, and the semilocal search for the defect's structures."]}}